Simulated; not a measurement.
{"material": "Sb on β-Ga₂O₃(001)", "family": "contacts to zinc oxide and gallium oxide", "design": {"semiconductor": "beta-Ga2O3", "face": "(001)", "contact": "Sb"}, "name": "Sb on β-Ga₂O₃(001)", "semiconductor": "beta-Ga2O3", "semiconductor_face": "(001)", "contact": "Sb", "contact_structure": "arsenic type", "contact_space_group": "R-3m", "spin": "none, so any magnetic order is left out", "terminating_element": null, "segregated_element": null, "method": "Periodic cells of alternating semiconductor and contact, each with two interfaces and its own orientation of the contact, which takes the strain. The learned potential PET-MAD chose each cell's endings and arrangement. The DFT code then relaxed all but the semiconductor's middle in r²SCAN (PAW, 480 eV). A barrier joins r²SCAN's Fermi level to the bulk's HSE06 band edges through the electrostatic potential in that middle. It and the interface energy are means of the cell's two interfaces. The interface energy is against the bulk semiconductor and the strained contact, whose strain energy is the learned potential's, at the chemical potentials given, which are in the middle of any range that is left free, and against the pure element for any added atoms. That with no reservoir has each cell at the potentials that favour it least, of those that the two crystals allow. A relaxation has settled once its forces are under 0.12 eV/Å and the next step promises under 0.03 eV, or once they are under 0.35 eV/Å and two steps have gained under 0.03 eV.", "check_against_measurements": {"summary": "This method failed its comparison with measurements on such contacts. Against published electron barriers of 28 contacts on ZnO and β-Ga₂O₃, it was 0.57 eV off (root mean square), and 0.28 eV too low on average. The difference between two contacts was 0.75 eV off, which is worse than the 0.25 eV of predicting none, as it makes barriers vary with the metal far more than measured ones do. Compounds and interface energies are unchecked. That comparison came before the search was made to favour stoichiometric faces, and a rerun of most of its cases was still worse than predicting none. The calculated gaps of ZnO and β-Ga₂O₃ are only 2.50 and 4.19 eV, against a measured 3.35 (as quoted in Allen's thesis, University of Canterbury, 2008) and 4.88 (as quoted by Mock et al., Physical Review B 96, 245205, 2017), so hole barriers are probably too low. So these values are this method's, and aren't known to be a real contact's.", "properties": {}}, "notes": ["every interface is clean and at 0 K; the search lets the outer 3 to 4 Å of each crystal mix, which for a reactive metal can take up most or all of the contact, as that may be only 11 Å thick", "the search is short and can miss the lowest arrangement, and the barriers have no image lowering or band bending", "the k-mesh is shifted to leave out the zone's centre, so states at a band's very edge aren't sampled; a negative barrier means that the Fermi level lies in the band, and its size is rough", "in choosing the cells, any more or less O than a stoichiometric face has was priced at whichever end of the semiconductor's range of chemical potentials favours it least"], "caution": "Some of these results are doubtful; see the notes after them.", "electron_barrier_eV": 0.79, "hole_barrier_eV": 3.4, "hse06_band_gap_eV": 4.19, "interface_energy_J_per_m2": 1.22, "interface_energy_with_no_reservoir_J_per_m2": 1.22, "values_are": "means over the cells", "cells_without_a_result": 0, "barrier_standard_error_eV": 0.14, "barrier_standard_error_is": "from the 0.27 eV by which such a contact's cells usually scatter", "chemical_potentials_against_the_elements_eV": {"Ga": -2.61, "O": -1.74, "Sb": 0.0}, "cells": [{"contact_face": "(01-12)", "contact_strains_percent": [-0.6, -6.3], "area_angstrom2": 74.5, "formula": "Ga64O96Sb40", "electron_barrier_eV": 0.81, "hole_barrier_eV": 3.38, "interface_energy_J_per_m2": 1.13, "k_mesh": [4, 2, 1], "largest_force_eV_per_angstrom": 0.121, "relaxation_settled": true, "thickest_mixed_layer_angstrom": 0.0, "contact_atoms": 40, "contact_atoms_over_3.6_angstrom_from_the_semiconductors": 24, "structure_from_the_learned_potential": {"lattice_angstrom": [[-6.077, 0.0, 0.0], [0.0, -12.256, 0.0], [0.01, -3.866, 38.224]], "species": ["Sb", "Sb", "Sb", "Sb", "Sb", "Sb", "Sb", "Sb", "O", "O", "O", "O", "Ga", "Ga", "Ga", "Ga", "O", "O", "O", "O", "Ga", "Ga", "Ga", "Ga", "O", "O", "O", "O", "O", "O", "O", "O", "Ga", "Ga", "Ga", "Ga", "O", "O", "O", "O", "Ga", "Ga", "Ga", "Ga", "O", "O", "O", "O", "O", "O", "O", "O", "Ga", "Ga", "Ga", "Ga", "O", "O", "O", "O", "Ga", "Ga", "Ga", "Ga", "O", "O", "O", "O", "O", "O", "O", "O", "Ga", "Ga", "Ga", "Ga", "O", "O", "O", "O", "Ga", "Ga", "Ga", "Ga", "O", "O", "O", "O", "O", "O", "O", "O", "Ga", "Ga", "Ga", "Ga", "O", "O", "O", "O", "Ga", "Ga", "Ga", "Ga", "O", "O", "O", "O", "O", "O", "O", "O", "Ga", "Ga", "Ga", "Ga", "O", "O", "O", "O", "Ga", "Ga", "Ga", "Ga", "O", "O", "O", "O", "O", "O", "O", "O", "Ga", "Ga", "Ga", "Ga", "O", "O", "O", "O", "Ga", "Ga", "Ga", "Ga", "O", "O", "O", "O", "O", "O", "O", "O", "Ga", "Ga", "Ga", "Ga", "O", "O", "O", "O", "Ga", "Ga", "Ga", "Ga", "O", "O", "O", "O", "Sb", "Sb", "Sb", "Sb", "Sb", "Sb", "Sb", "Sb", "Sb", "Sb", "Sb", "Sb", "Sb", "Sb", "Sb", "Sb", "Sb", "Sb", "Sb", "Sb", "Sb", "Sb", "Sb", "Sb", "Sb", "Sb", "Sb", "Sb", "Sb", "Sb", "Sb", "Sb"], "cartesian_positions_angstrom": [[-4.073, -8.52, -12.845], [-3.483, -2.387, -12.851], [-1.203, -8.74, -12.793], [-0.301, -2.611, -12.79], [-4.239, -11.816, -12.718], [-3.373, -5.678, -12.717], [-0.272, -5.503, -12.704], [-1.237, -11.63, -12.696], [-4.446, -12.113, -10.683], [-3.156, -5.991, -10.686], [-0.121, -5.966, -10.701], [-1.4, -12.097, -10.696], [-1.404, -8.884, -10.152], [-0.117, -2.761, -10.143], [-4.434, -8.874, -10.178], [-3.164, -2.738, -10.192], [-5.949, -9.887, -9.864], [-1.65, -3.759, -9.868], [-2.929, -9.895, -9.848], [-4.667, -3.766, -9.849], [-2.954, -11.792, -9.488], [-4.646, -5.661, -9.489], [-1.614, -5.658, -9.494], [-5.988, -11.786, -9.489], [-3.024, -1.428, -8.856], [-4.576, -7.556, -8.856], [-1.531, -7.554, -8.851], [-6.068, -1.426, -8.848], [-1.488, -11.635, -8.113], [-4.529, -11.639, -8.107], [-0.033, -5.508, -8.115], [-3.068, -5.512, -8.108], [-1.502, -1.278, -7.412], [-0.021, -7.405, -7.412], [-4.539, -1.278, -7.41], [-3.059, -7.404, -7.41], [-0.015, -9.315, -7.124], [-3.052, -9.313, -7.119], [-1.504, -3.188, -7.125], [-4.545, -3.186, -7.119], [-4.571, -10.299, -6.793], [-1.533, -10.3, -6.792], [-3.025, -4.171, -6.794], [-6.064, -4.174, -6.792], [-4.576, -7.046, -6.273], [-3.022, -0.918, -6.273], [-1.536, -7.046, -6.272], [0.015, -0.918, -6.272], [-4.56, -10.776, -5.035], [-3.036, -4.648, -5.036], [-1.522, -10.778, -5.034], [0.002, -4.65, -5.034], [-4.557, -7.505, -4.484], [-3.038, -1.377, -4.484], [-1.519, -7.505, -4.484], [0.0, -1.377, -4.484], [-4.557, -2.371, -4.196], [-3.038, -8.498, -4.196], [-1.519, -2.371, -4.196], [0.0, -8.498, -4.196], [-4.557, -4.28, -3.866], [-3.038, -10.408, -3.866], [-1.519, -4.28, -3.866], [0.0, -10.408, -3.866], [-4.557, -6.171, -3.178], [-3.038, -0.043, -3.178], [-1.519, -6.171, -3.178], [0.0, -0.043, -3.178], [-4.557, -10.242, -2.462], [-3.038, -4.115, -2.462], [-1.519, -10.242, -2.462], [0.0, -4.115, -2.462], [-4.557, -12.133, -1.775], [-3.038, -6.005, -1.775], [-1.519, -12.133, -1.775], [0.0, -6.005, -1.775], [-4.557, -1.787, -1.445], [-3.038, -7.915, -1.445], [-1.519, -1.787, -1.445], [0.0, -7.915, -1.445], [-4.557, -8.908, -1.156], [-3.038, -2.78, -1.156], [-1.519, -8.908, -1.156], [0.0, -2.78, -1.156], [-4.557, -5.652, -0.616], [-3.038, -11.78, -0.616], [-1.519, -5.652, -0.616], [0.0, -11.78, -0.616], [-4.557, -9.376, 0.616], [-3.038, -3.248, 0.616], [-1.519, -9.376, 0.616], [0.0, -3.248, 0.616], [-4.557, -6.119, 1.156], [-3.038, -12.247, 1.156], [-1.519, -6.119, 1.156], [0.0, -12.247, 1.156], [-4.557, -0.985, 1.445], [-3.038, -7.113, 1.445], [-1.519, -0.985, 1.445], [0.0, -7.113, 1.445], [-4.557, -2.894, 1.775], [-3.038, -9.022, 1.775], [-1.519, -2.894, 1.775], [0.0, -9.022, 1.775], [-4.557, -4.785, 2.462], [-3.038, -10.913, 2.462], [-1.519, -4.785, 2.462], [0.0, -10.913, 2.462], [-4.557, -8.857, 3.178], [-3.038, -2.729, 3.178], [-1.519, -8.857, 3.178], [0.0, -2.729, 3.178], [-4.557, -10.747, 3.866], [-3.038, -4.619, 3.866], [-1.519, -10.747, 3.866], [0.0, -4.619, 3.866], [-4.557, -0.401, 4.196], [-3.038, -6.529, 4.196], [-1.519, -0.401, 4.196], [0.0, -6.529, 4.196], [-4.557, -7.522, 4.484], [-3.038, -1.394, 4.484], [-1.519, -7.522, 4.484], [0.0, -1.394, 4.484], [-4.559, -4.247, 5.034], [-3.036, -10.376, 5.034], [-1.521, -4.25, 5.036], [0.003, -10.378, 5.035], [-4.573, -7.981, 6.272], [-3.023, -1.853, 6.272], [-1.536, -7.98, 6.273], [0.018, -1.852, 6.274], [-6.062, -10.856, 6.792], [-3.023, -10.855, 6.791], [-1.53, -4.728, 6.794], [-4.569, -4.726, 6.791], [-0.011, -5.714, 7.117], [-1.504, -11.842, 7.118], [-3.052, -5.712, 7.123], [-4.542, -11.84, 7.123], [-4.537, -1.493, 7.412], [-1.499, -1.495, 7.409], [-0.02, -7.622, 7.409], [-3.057, -7.621, 7.411], [-1.49, -3.387, 8.106], [-4.525, -3.392, 8.112], [-3.071, -9.52, 8.11], [-0.029, -9.515, 8.105], [-4.567, -7.472, 8.849], [-3.029, -1.344, 8.851], [-6.06, -1.343, 8.857], [-1.534, -7.471, 8.858], [-4.648, -9.37, 9.487], [-5.989, -3.238, 9.486], [-2.945, -3.242, 9.491], [-1.608, -9.364, 9.487], [-5.968, -5.134, 9.846], [-2.906, -5.14, 9.865], [-1.627, -11.26, 9.845], [-4.686, -11.268, 9.863], [-1.394, -6.16, 10.192], [-0.123, -0.025, 10.181], [-4.44, -6.136, 10.14], [-3.153, -0.012, 10.15], [-3.16, -9.059, 10.696], [-4.436, -2.934, 10.7], [-1.402, -2.909, 10.682], [-0.114, -9.039, 10.68], [-3.33, -9.532, 12.693], [-4.281, -3.4, 12.7], [-1.183, -3.231, 12.712], [-0.319, -9.347, 12.71], [-4.249, -6.294, 12.784], [-3.356, -0.168, 12.788], [-1.062, -6.517, 12.849], [-0.486, -0.391, 12.843], [-0.6, -0.144, 16.039], [-3.768, -3.236, 16.045], [-0.756, -6.272, 16.105], [-3.679, -9.363, 16.018], [-3.932, -6.514, 16.049], [-0.785, -9.544, 15.997], [-3.813, -0.38, 16.119], [-0.904, -3.418, 15.99], [-0.656, -9.361, 19.114], [-3.712, -0.178, 19.114], [-0.708, -3.235, 19.124], [-3.718, -6.307, 19.099], [-3.888, -3.431, 19.103], [-0.83, -6.484, 19.124], [-3.836, -9.558, 19.093], [-0.84, -0.358, 19.111], [-0.611, -6.274, 22.174], [-3.646, -9.366, 22.224], [-0.737, -0.151, 22.114], [-3.76, -3.24, 22.228], [-3.951, -0.386, 22.197], [-0.864, -3.425, 22.194], [-3.789, -6.513, 22.119], [-0.784, -9.552, 22.177]]}, "structure_relaxed_in_r2scan": {"lattice_angstrom": [[-6.077, 0.0, 0.0], [0.0, -12.256, 0.0], [0.02, -3.823, 38.536]], "species": ["Sb", "Sb", "Sb", "Sb", "Sb", "Sb", "Sb", "Sb", "O", "O", "O", "O", "Ga", "Ga", "Ga", "Ga", "O", "O", "O", "O", "Ga", "Ga", "Ga", "Ga", "O", "O", "O", "O", "O", "O", "O", "O", "Ga", "Ga", "Ga", "Ga", "O", "O", "O", "O", "Ga", "Ga", "Ga", "Ga", "O", "O", "O", "O", "O", "O", "O", "O", "Ga", "Ga", "Ga", "Ga", "O", "O", "O", "O", "Ga", "Ga", "Ga", "Ga", "O", "O", "O", "O", "O", "O", "O", "O", "Ga", "Ga", "Ga", "Ga", "O", "O", "O", "O", "Ga", "Ga", "Ga", "Ga", "O", "O", "O", "O", "O", "O", "O", "O", "Ga", "Ga", "Ga", "Ga", "O", "O", "O", "O", "Ga", "Ga", "Ga", "Ga", "O", "O", "O", "O", "O", "O", "O", "O", "Ga", "Ga", "Ga", "Ga", "O", "O", "O", "O", "Ga", "Ga", "Ga", "Ga", "O", "O", "O", "O", "O", "O", "O", "O", "Ga", "Ga", "Ga", "Ga", "O", "O", "O", "O", "Ga", "Ga", "Ga", "Ga", "O", "O", "O", "O", "O", "O", "O", "O", "Ga", "Ga", "Ga", "Ga", "O", "O", "O", "O", "Ga", "Ga", "Ga", "Ga", "O", "O", "O", "O", "Sb", "Sb", "Sb", "Sb", "Sb", "Sb", "Sb", "Sb", "Sb", "Sb", "Sb", "Sb", "Sb", "Sb", "Sb", "Sb", "Sb", "Sb", "Sb", "Sb", "Sb", "Sb", "Sb", "Sb", "Sb", "Sb", "Sb", "Sb", "Sb", "Sb", "Sb", "Sb"], "cartesian_positions_angstrom": [[-4.26, -8.574, -12.835], [-3.334, -2.446, -12.837], [-1.288, -8.788, -12.808], [-0.229, -2.66, -12.811], [-4.315, -11.844, -12.693], [-3.28, -5.715, -12.691], [-0.176, -5.542, -12.693], [-1.342, -11.671, -12.69], [-4.482, -12.069, -10.672], [-3.114, -5.937, -10.668], [-0.078, -5.926, -10.682], [-1.441, -12.056, -10.677], [-1.443, -8.882, -10.173], [-0.076, -2.757, -10.176], [-4.48, -8.863, -10.193], [-3.116, -2.735, -10.197], [-5.991, -9.87, -9.79], [-1.605, -3.744, -9.794], [-2.969, -9.872, -9.786], [-4.626, -3.747, -9.791], [-2.981, -11.766, -9.47], [-4.617, -5.638, -9.468], [-1.576, -5.637, -9.475], [-6.017, -11.765, -9.475], [-3.021, -1.414, -8.838], [-4.57, -7.542, -8.835], [-1.528, -7.542, -8.838], [-6.071, -1.416, -8.843], [-1.497, -11.627, -8.091], [-4.54, -11.626, -8.088], [-0.024, -5.499, -8.086], [-3.055, -5.502, -8.091], [-1.505, -1.268, -7.421], [-0.013, -7.397, -7.421], [-4.543, -1.267, -7.425], [-3.053, -7.396, -7.421], [-0.01, -9.297, -7.07], [-3.047, -9.296, -7.069], [-1.51, -3.169, -7.069], [-4.547, -3.167, -7.068], [-4.567, -10.285, -6.79], [-1.528, -10.287, -6.789], [-3.029, -4.159, -6.791], [-6.067, -4.158, -6.787], [-4.569, -7.042, -6.259], [-3.028, -0.916, -6.26], [-1.531, -7.042, -6.26], [0.014, -0.915, -6.26], [-4.559, -10.765, -5.021], [-3.036, -4.637, -5.021], [-1.521, -10.765, -5.02], [0.002, -4.638, -5.02], [-4.557, -7.505, -4.484], [-3.038, -1.377, -4.484], [-1.519, -7.505, -4.484], [0.0, -1.377, -4.484], [-4.557, -2.371, -4.196], [-3.038, -8.498, -4.196], [-1.519, -2.371, -4.196], [0.0, -8.498, -4.196], [-4.557, -4.28, -3.866], [-3.038, -10.408, -3.866], [-1.519, -4.28, -3.866], [0.0, -10.408, -3.866], [-4.557, -6.171, -3.178], [-3.038, -0.043, -3.178], [-1.519, -6.171, -3.178], [0.0, -0.043, -3.178], [-4.557, -10.242, -2.462], [-3.038, -4.115, -2.462], [-1.519, -10.242, -2.462], [0.0, -4.115, -2.462], [-4.557, -12.133, -1.775], [-3.038, -6.005, -1.775], [-1.519, -12.133, -1.775], [0.0, -6.005, -1.775], [-4.557, -1.787, -1.445], [-3.038, -7.915, -1.445], [-1.519, -1.787, -1.445], [0.0, -7.915, -1.445], [-4.557, -8.908, -1.156], [-3.038, -2.78, -1.156], [-1.519, -8.908, -1.156], [0.0, -2.78, -1.156], [-4.557, -5.652, -0.616], [-3.038, -11.78, -0.616], [-1.519, -5.652, -0.616], [0.0, -11.78, -0.616], [-4.557, -9.376, 0.616], [-3.038, -3.248, 0.616], [-1.519, -9.376, 0.616], [0.0, -3.248, 0.616], [-4.557, -6.119, 1.156], [-3.038, -12.247, 1.156], [-1.519, -6.119, 1.156], [0.0, -12.247, 1.156], [-4.557, -0.985, 1.445], [-3.038, -7.113, 1.445], [-1.519, -0.985, 1.445], [0.0, -7.113, 1.445], [-4.557, -2.894, 1.775], [-3.038, -9.022, 1.775], [-1.519, -2.894, 1.775], [0.0, -9.022, 1.775], [-4.557, -4.785, 2.462], [-3.038, -10.913, 2.462], [-1.519, -4.785, 2.462], [0.0, -10.913, 2.462], [-4.557, -8.857, 3.178], [-3.038, -2.729, 3.178], [-1.519, -8.857, 3.178], [0.0, -2.729, 3.178], [-4.557, -10.747, 3.866], [-3.038, -4.619, 3.866], [-1.519, -10.747, 3.866], [0.0, -4.619, 3.866], [-4.557, -0.401, 4.196], [-3.038, -6.529, 4.196], [-1.519, -0.401, 4.196], [0.0, -6.529, 4.196], [-4.557, -7.522, 4.484], [-3.038, -1.394, 4.484], [-1.519, -7.522, 4.484], [0.0, -1.394, 4.484], [-4.559, -4.262, 5.02], [-3.036, -10.389, 5.02], [-1.521, -4.262, 5.022], [0.002, -10.39, 5.021], [-4.571, -7.985, 6.26], [-3.025, -1.858, 6.261], [-1.53, -7.985, 6.26], [0.011, -1.86, 6.259], [-6.066, -10.87, 6.79], [-3.028, -10.869, 6.788], [-1.528, -4.742, 6.791], [-4.567, -4.742, 6.789], [-0.01, -5.732, 7.071], [-1.51, -11.858, 7.072], [-3.048, -5.73, 7.072], [-4.546, -11.858, 7.074], [-4.544, -1.503, 7.42], [-1.504, -1.503, 7.422], [-0.015, -7.633, 7.425], [-3.053, -7.632, 7.422], [-1.502, -3.398, 8.088], [-4.534, -3.4, 8.088], [-3.061, -9.53, 8.09], [-0.017, -9.53, 8.089], [-4.564, -7.482, 8.843], [-3.031, -1.356, 8.838], [-6.061, -1.356, 8.836], [-1.536, -7.483, 8.839], [-4.617, -9.389, 9.476], [-6.017, -3.26, 9.469], [-2.978, -3.261, 9.476], [-1.578, -9.388, 9.47], [-6.006, -5.152, 9.79], [-2.95, -5.155, 9.793], [-1.59, -11.282, 9.785], [-4.645, -11.285, 9.789], [-1.439, -6.163, 10.198], [-0.08, -0.036, 10.194], [-4.479, -6.142, 10.177], [-3.117, -0.017, 10.173], [-3.118, -9.096, 10.678], [-4.477, -2.972, 10.68], [-1.442, -2.959, 10.67], [-0.077, -9.083, 10.671], [-3.22, -9.482, 12.691], [-4.377, -3.355, 12.693], [-1.271, -3.18, 12.694], [-0.248, -9.307, 12.694], [-4.322, -6.237, 12.812], [-3.275, -0.108, 12.81], [-1.215, -6.457, 12.839], [-0.305, -0.329, 12.837], [-0.671, -0.131, 16.246], [-3.814, -3.194, 16.182], [-0.832, -6.259, 16.247], [-3.764, -9.322, 16.175], [-3.864, -6.494, 16.237], [-0.708, -9.562, 16.178], [-3.722, -0.366, 16.242], [-0.802, -3.434, 16.177], [-0.73, -9.319, 19.277], [-3.786, -0.174, 19.273], [-0.769, -3.191, 19.278], [-3.79, -6.301, 19.268], [-3.811, -3.406, 19.254], [-0.753, -6.424, 19.271], [-3.771, -9.534, 19.254], [-0.752, -0.295, 19.271], [-0.678, -6.231, 22.299], [-3.74, -9.291, 22.35], [-0.816, -0.103, 22.301], [-3.83, -3.162, 22.355], [-3.867, -0.338, 22.296], [-0.774, -3.403, 22.353], [-3.711, -6.466, 22.29], [-0.726, -9.531, 22.352]]}}, {"contact_face": "(01-12)", "contact_strains_percent": [-0.6, -6.3], "area_angstrom2": 74.5, "formula": "Ga64O96Sb40", "electron_barrier_eV": 0.81, "hole_barrier_eV": 3.38, "interface_energy_J_per_m2": 1.07, "k_mesh": [4, 2, 1], "largest_force_eV_per_angstrom": 0.083, "relaxation_settled": true, "thickest_mixed_layer_angstrom": 0.0, "contact_atoms": 40, "contact_atoms_over_3.6_angstrom_from_the_semiconductors": 24, "structure_from_the_learned_potential": {"lattice_angstrom": [[-6.077, 0.0, 0.0], [0.0, -12.256, 0.0], [0.025, -0.839, 38.278]], "species": ["Sb", "Sb", "Sb", "Sb", "Sb", "Sb", "Sb", "Sb", "O", "O", "O", "O", "Ga", "Ga", "Ga", "Ga", "O", "O", "O", "O", "Ga", "Ga", "Ga", "Ga", "O", "O", "O", "O", "O", "O", "O", "O", "Ga", "Ga", "Ga", "Ga", "O", "O", "O", "O", "Ga", "Ga", "Ga", "Ga", "O", "O", "O", "O", "O", "O", "O", "O", "Ga", "Ga", "Ga", "Ga", "O", "O", "O", "O", "Ga", "Ga", "Ga", "Ga", "O", "O", "O", "O", "O", "O", "O", "O", "Ga", "Ga", "Ga", "Ga", "O", "O", "O", "O", "Ga", "Ga", "Ga", "Ga", "O", "O", "O", "O", "O", "O", "O", "O", "Ga", "Ga", "Ga", "Ga", "O", "O", "O", "O", "Ga", "Ga", "Ga", "Ga", "O", "O", "O", "O", "O", "O", "O", "O", "Ga", "Ga", "Ga", "Ga", "O", "O", "O", "O", "Ga", "Ga", "Ga", "Ga", "O", "O", "O", "O", "O", "O", "O", "O", "Ga", "Ga", "Ga", "Ga", "O", "O", "O", "O", "Ga", "Ga", "Ga", "Ga", "O", "O", "O", "O", "O", "O", "O", "O", "Ga", "Ga", "Ga", "Ga", "O", "O", "O", "O", "Ga", "Ga", "Ga", "Ga", "O", "O", "O", "O", "Sb", "Sb", "Sb", "Sb", "Sb", "Sb", "Sb", "Sb", "Sb", "Sb", "Sb", "Sb", "Sb", "Sb", "Sb", "Sb", "Sb", "Sb", "Sb", "Sb", "Sb", "Sb", "Sb", "Sb", "Sb", "Sb", "Sb", "Sb", "Sb", "Sb", "Sb", "Sb"], "cartesian_positions_angstrom": [[-1.053, -8.526, -12.847], [-0.432, -2.39, -12.847], [-4.256, -8.734, -12.797], [-3.331, -2.606, -12.789], [-3.314, -5.498, -12.706], [-4.266, -11.626, -12.7], [-1.207, -11.814, -12.711], [-0.339, -5.675, -12.716], [-3.16, -5.964, -10.702], [-4.439, -12.099, -10.691], [-0.117, -5.988, -10.683], [-1.408, -12.108, -10.684], [-0.123, -2.737, -10.193], [-1.397, -8.871, -10.183], [-3.152, -2.763, -10.143], [-4.444, -8.885, -10.155], [-2.912, -9.886, -9.862], [-4.687, -3.759, -9.864], [-1.625, -3.766, -9.845], [-5.968, -9.893, -9.843], [-4.652, -5.658, -9.493], [-5.989, -11.79, -9.487], [-2.953, -11.784, -9.486], [-1.608, -5.661, -9.488], [-6.063, -1.428, -8.855], [-1.538, -7.555, -8.854], [-4.569, -7.554, -8.851], [-3.027, -1.428, -8.848], [-3.071, -5.508, -8.113], [-4.527, -11.635, -8.108], [-0.03, -5.513, -8.105], [-1.491, -11.639, -8.107], [-4.539, -1.278, -7.411], [-3.059, -7.406, -7.413], [-1.5, -1.278, -7.411], [-0.021, -7.405, -7.41], [-3.054, -9.316, -7.121], [-4.543, -3.188, -7.121], [-0.014, -9.313, -7.116], [-1.507, -3.186, -7.116], [-6.064, -4.172, -6.793], [-1.533, -10.3, -6.792], [-3.026, -4.175, -6.79], [-4.572, -10.3, -6.789], [-4.574, -7.045, -6.272], [-3.023, -0.918, -6.271], [-1.538, -7.045, -6.272], [0.016, -0.918, -6.272], [-4.56, -10.779, -5.032], [-3.036, -4.652, -5.033], [-1.522, -10.778, -5.033], [0.002, -4.649, -5.034], [-4.557, -7.505, -4.484], [-3.038, -1.377, -4.484], [-1.519, -7.505, -4.484], [0.0, -1.377, -4.484], [-4.557, -2.371, -4.196], [-3.038, -8.498, -4.196], [-1.519, -2.371, -4.196], [0.0, -8.498, -4.196], [-4.557, -4.28, -3.866], [-3.038, -10.408, -3.866], [-1.519, -4.28, -3.866], [0.0, -10.408, -3.866], [-4.557, -6.171, -3.178], [-3.038, -0.043, -3.178], [-1.519, -6.171, -3.178], [0.0, -0.043, -3.178], [-4.557, -10.242, -2.462], [-3.038, -4.115, -2.462], [-1.519, -10.242, -2.462], [0.0, -4.115, -2.462], [-4.557, -12.133, -1.775], [-3.038, -6.005, -1.775], [-1.519, -12.133, -1.775], [0.0, -6.005, -1.775], [-4.557, -1.787, -1.445], [-3.038, -7.915, -1.445], [-1.519, -1.787, -1.445], [0.0, -7.915, -1.445], [-4.557, -8.908, -1.156], [-3.038, -2.78, -1.156], [-1.519, -8.908, -1.156], [0.0, -2.78, -1.156], [-4.557, -5.652, -0.616], [-3.038, -11.78, -0.616], [-1.519, -5.652, -0.616], [0.0, -11.78, -0.616], [-4.557, -9.376, 0.616], [-3.038, -3.248, 0.616], [-1.519, -9.376, 0.616], [0.0, -3.248, 0.616], [-4.557, -6.119, 1.156], [-3.038, -12.247, 1.156], [-1.519, -6.119, 1.156], [0.0, -12.247, 1.156], [-4.557, -0.985, 1.445], [-3.038, -7.113, 1.445], [-1.519, -0.985, 1.445], [0.0, -7.113, 1.445], [-4.557, -2.894, 1.775], [-3.038, -9.022, 1.775], [-1.519, -2.894, 1.775], [0.0, -9.022, 1.775], [-4.557, -4.785, 2.462], [-3.038, -10.913, 2.462], [-1.519, -4.785, 2.462], [0.0, -10.913, 2.462], [-4.557, -8.857, 3.178], [-3.038, -2.729, 3.178], [-1.519, -8.857, 3.178], [0.0, -2.729, 3.178], [-4.557, -10.747, 3.866], [-3.038, -4.619, 3.866], [-1.519, -10.747, 3.866], [0.0, -4.619, 3.866], [-4.557, -0.401, 4.196], [-3.038, -6.529, 4.196], [-1.519, -0.401, 4.196], [0.0, -6.529, 4.196], [-4.557, -7.522, 4.484], [-3.038, -1.394, 4.484], [-1.519, -7.522, 4.484], [0.0, -1.394, 4.484], [-4.559, -4.247, 5.034], [-3.035, -10.376, 5.033], [-1.521, -4.25, 5.035], [0.002, -10.378, 5.035], [-4.574, -7.981, 6.271], [-3.022, -1.852, 6.272], [-1.536, -7.98, 6.272], [0.018, -1.852, 6.273], [-4.569, -4.725, 6.791], [-3.023, -10.856, 6.789], [-6.062, -10.855, 6.793], [-1.53, -4.728, 6.794], [-1.505, -11.843, 7.115], [-0.011, -5.714, 7.115], [-3.052, -5.712, 7.12], [-4.542, -11.84, 7.12], [-0.02, -7.622, 7.41], [-1.499, -1.495, 7.41], [-4.537, -1.493, 7.413], [-3.058, -7.621, 7.41], [-0.03, -9.515, 8.107], [-1.49, -3.386, 8.105], [-4.526, -3.391, 8.113], [-3.069, -9.519, 8.107], [-4.569, -7.472, 8.846], [-3.029, -1.344, 8.851], [-1.535, -7.473, 8.855], [-6.058, -1.344, 8.855], [-5.99, -3.238, 9.487], [-4.646, -9.372, 9.485], [-1.61, -9.365, 9.487], [-2.945, -3.242, 9.492], [-5.97, -5.134, 9.841], [-1.626, -11.262, 9.842], [-2.907, -5.141, 9.86], [-4.684, -11.27, 9.862], [-3.151, -0.013, 10.152], [-4.443, -6.136, 10.138], [-0.122, -0.028, 10.184], [-1.396, -6.162, 10.192], [-1.403, -2.91, 10.68], [-0.114, -9.045, 10.682], [-3.159, -9.058, 10.691], [-4.436, -2.936, 10.702], [-1.18, -3.232, 12.712], [-0.316, -9.347, 12.706], [-3.337, -9.536, 12.697], [-4.277, -3.406, 12.701], [-4.257, -6.298, 12.781], [-3.344, -0.173, 12.793], [-1.073, -6.513, 12.846], [-0.472, -0.386, 12.845], [-0.78, -9.571, 16.015], [-3.916, -6.509, 16.098], [-0.901, -3.442, 15.946], [-3.818, -0.371, 16.178], [-3.756, -3.229, 16.04], [-0.604, -0.178, 16.121], [-3.658, -9.358, 15.944], [-0.732, -6.3, 16.165], [-0.826, -0.376, 19.158], [-3.86, -9.566, 19.106], [-0.822, -6.5, 19.153], [-3.862, -3.44, 19.13], [-3.709, -6.317, 19.146], [-0.673, -3.256, 19.122], [-3.711, -12.447, 19.168], [-0.668, -9.38, 19.116], [-0.761, -3.451, 22.106], [-3.911, -0.394, 22.329], [-0.892, -9.573, 22.159], [-3.819, -6.524, 22.239], [-3.755, -9.382, 22.102], [-0.595, -6.309, 22.325], [-3.65, -3.243, 22.179], [-0.711, -12.436, 22.266]]}, "structure_relaxed_in_r2scan": {"lattice_angstrom": [[-6.077, 0.0, 0.0], [0.0, -12.256, 0.0], [-0.002, -0.861, 38.453]], "species": ["Sb", "Sb", "Sb", "Sb", "Sb", "Sb", "Sb", "Sb", "O", "O", "O", "O", "Ga", "Ga", "Ga", "Ga", "O", "O", "O", "O", "Ga", "Ga", "Ga", "Ga", "O", "O", "O", "O", "O", "O", "O", "O", "Ga", "Ga", "Ga", "Ga", "O", "O", "O", "O", "Ga", "Ga", "Ga", "Ga", "O", "O", "O", "O", "O", "O", "O", "O", "Ga", "Ga", "Ga", "Ga", "O", "O", "O", "O", "Ga", "Ga", "Ga", "Ga", "O", "O", "O", "O", "O", "O", "O", "O", "Ga", "Ga", "Ga", "Ga", "O", "O", "O", "O", "Ga", "Ga", "Ga", "Ga", "O", "O", "O", "O", "O", "O", "O", "O", "Ga", "Ga", "Ga", "Ga", "O", "O", "O", "O", "Ga", "Ga", "Ga", "Ga", "O", "O", "O", "O", "O", "O", "O", "O", "Ga", "Ga", "Ga", "Ga", "O", "O", "O", "O", "Ga", "Ga", "Ga", "Ga", "O", "O", "O", "O", "O", "O", "O", "O", "Ga", "Ga", "Ga", "Ga", "O", "O", "O", "O", "Ga", "Ga", "Ga", "Ga", "O", "O", "O", "O", "O", "O", "O", "O", "Ga", "Ga", "Ga", "Ga", "O", "O", "O", "O", "Ga", "Ga", "Ga", "Ga", "O", "O", "O", "O", "Sb", "Sb", "Sb", "Sb", "Sb", "Sb", "Sb", "Sb", "Sb", "Sb", "Sb", "Sb", "Sb", "Sb", "Sb", "Sb", "Sb", "Sb", "Sb", "Sb", "Sb", "Sb", "Sb", "Sb", "Sb", "Sb", "Sb", "Sb", "Sb", "Sb", "Sb", "Sb"], "cartesian_positions_angstrom": [[-1.144, -8.543, -12.866], [-0.375, -2.416, -12.867], [-4.256, -8.797, -12.848], [-3.342, -2.67, -12.852], [-3.253, -5.559, -12.682], [-4.343, -11.687, -12.682], [-1.252, -11.825, -12.683], [-0.267, -5.697, -12.684], [-3.131, -5.937, -10.661], [-4.465, -12.064, -10.66], [-0.092, -5.95, -10.652], [-1.427, -12.08, -10.652], [-0.102, -2.727, -10.202], [-1.417, -8.855, -10.201], [-3.138, -2.743, -10.187], [-4.458, -8.871, -10.185], [-2.931, -9.863, -9.822], [-4.665, -3.735, -9.823], [-1.611, -3.738, -9.816], [-5.984, -9.866, -9.814], [-4.63, -5.634, -9.476], [-6.004, -11.762, -9.469], [-2.965, -11.762, -9.475], [-1.592, -5.634, -9.47], [-6.062, -1.417, -8.837], [-1.532, -7.544, -8.836], [-4.57, -7.547, -8.84], [-3.027, -1.42, -8.841], [-3.065, -5.493, -8.089], [-4.53, -11.62, -8.089], [-0.022, -5.498, -8.089], [-1.497, -11.624, -8.089], [-4.539, -1.267, -7.426], [-3.056, -7.395, -7.426], [-1.502, -1.267, -7.424], [-0.018, -7.395, -7.423], [-3.05, -9.297, -7.082], [-4.546, -3.169, -7.082], [-0.011, -9.297, -7.08], [-1.508, -3.169, -7.08], [-6.065, -4.156, -6.792], [-1.53, -10.284, -6.791], [-3.027, -4.155, -6.79], [-4.568, -10.283, -6.789], [-4.572, -7.046, -6.261], [-3.023, -0.919, -6.262], [-1.536, -7.047, -6.262], [0.016, -0.92, -6.262], [-4.559, -10.762, -5.021], [-3.036, -4.633, -5.022], [-1.521, -10.761, -5.022], [0.002, -4.632, -5.023], [-4.557, -7.505, -4.484], [-3.038, -1.377, -4.484], [-1.519, -7.505, -4.484], [0.0, -1.377, -4.484], [-4.557, -2.371, -4.196], [-3.038, -8.498, -4.196], [-1.519, -2.371, -4.196], [0.0, -8.498, -4.196], [-4.557, -4.28, -3.866], [-3.038, -10.408, -3.866], [-1.519, -4.28, -3.866], [0.0, -10.408, -3.866], [-4.557, -6.171, -3.178], [-3.038, -0.043, -3.178], [-1.519, -6.171, -3.178], [0.0, -0.043, -3.178], [-4.557, -10.242, -2.462], [-3.038, -4.115, -2.462], [-1.519, -10.242, -2.462], [0.0, -4.115, -2.462], [-4.557, -12.133, -1.775], [-3.038, -6.005, -1.775], [-1.519, -12.133, -1.775], [0.0, -6.005, -1.775], [-4.557, -1.787, -1.445], [-3.038, -7.915, -1.445], [-1.519, -1.787, -1.445], [0.0, -7.915, -1.445], [-4.557, -8.908, -1.156], [-3.038, -2.78, -1.156], [-1.519, -8.908, -1.156], [0.0, -2.78, -1.156], [-4.557, -5.652, -0.616], [-3.038, -11.78, -0.616], [-1.519, -5.652, -0.616], [0.0, -11.78, -0.616], [-4.557, -9.376, 0.616], [-3.038, -3.248, 0.616], [-1.519, -9.376, 0.616], [0.0, -3.248, 0.616], [-4.557, -6.119, 1.156], [-3.038, -12.247, 1.156], [-1.519, -6.119, 1.156], [0.0, -12.247, 1.156], [-4.557, -0.985, 1.445], [-3.038, -7.113, 1.445], [-1.519, -0.985, 1.445], [0.0, -7.113, 1.445], [-4.557, -2.894, 1.775], [-3.038, -9.022, 1.775], [-1.519, -2.894, 1.775], [0.0, -9.022, 1.775], [-4.557, -4.785, 2.462], [-3.038, -10.913, 2.462], [-1.519, -4.785, 2.462], [0.0, -10.913, 2.462], [-4.557, -8.857, 3.178], [-3.038, -2.729, 3.178], [-1.519, -8.857, 3.178], [0.0, -2.729, 3.178], [-4.557, -10.747, 3.866], [-3.038, -4.619, 3.866], [-1.519, -10.747, 3.866], [0.0, -4.619, 3.866], [-4.557, -0.401, 4.196], [-3.038, -6.529, 4.196], [-1.519, -0.401, 4.196], [0.0, -6.529, 4.196], [-4.557, -7.522, 4.484], [-3.038, -1.394, 4.484], [-1.519, -7.522, 4.484], [0.0, -1.394, 4.484], [-4.559, -4.265, 5.02], [-3.036, -10.392, 5.02], [-1.521, -4.266, 5.022], [0.002, -10.393, 5.021], [-4.573, -7.983, 6.261], [-3.025, -1.854, 6.262], [-1.535, -7.981, 6.262], [0.017, -1.855, 6.262], [-4.569, -4.746, 6.788], [-3.027, -10.872, 6.787], [-6.064, -10.872, 6.79], [-1.53, -4.743, 6.791], [-1.507, -11.858, 7.08], [-0.012, -5.731, 7.079], [-3.049, -5.73, 7.082], [-4.545, -11.858, 7.081], [-0.018, -7.632, 7.424], [-1.501, -1.504, 7.421], [-4.54, -1.504, 7.426], [-3.057, -7.632, 7.424], [-0.022, -9.532, 8.086], [-1.497, -3.401, 8.088], [-4.531, -3.407, 8.085], [-3.064, -9.534, 8.086], [-4.567, -7.48, 8.84], [-3.024, -1.353, 8.837], [-1.535, -7.482, 8.835], [-6.065, -1.356, 8.835], [-6.002, -3.265, 9.466], [-4.63, -9.394, 9.472], [-1.591, -9.393, 9.466], [-2.966, -3.265, 9.473], [-5.984, -5.161, 9.814], [-1.612, -11.29, 9.811], [-2.93, -5.164, 9.82], [-4.664, -11.292, 9.819], [-3.138, -0.029, 10.181], [-4.458, -6.156, 10.184], [-0.102, -0.043, 10.197], [-1.416, -6.171, 10.199], [-1.426, -2.946, 10.645], [-0.091, -9.072, 10.647], [-3.131, -9.089, 10.655], [-4.464, -2.963, 10.659], [-1.25, -3.202, 12.676], [-0.267, -9.33, 12.676], [-3.253, -9.469, 12.676], [-4.34, -3.342, 12.679], [-4.252, -6.23, 12.848], [-3.341, -0.103, 12.843], [-1.141, -6.486, 12.862], [-0.377, -0.358, 12.861], [-0.733, -9.588, 15.96], [-3.911, -6.522, 16.326], [-0.79, -3.46, 15.959], [-3.689, -0.396, 16.326], [-3.794, -3.268, 15.96], [-0.646, -0.199, 16.328], [-3.794, -9.395, 15.959], [-0.868, -6.326, 16.329], [-0.735, -0.372, 19.382], [-3.814, -9.564, 19.051], [-0.782, -6.499, 19.382], [-3.778, -3.438, 19.049], [-3.814, -6.326, 19.396], [-0.735, -3.264, 19.064], [-3.779, -12.455, 19.394], [-0.782, -9.391, 19.063], [-0.648, -3.44, 22.117], [-3.801, -0.371, 22.485], [-0.872, -9.567, 22.118], [-3.799, -6.496, 22.483], [-3.906, -9.369, 22.12], [-0.726, -6.307, 22.487], [-3.682, -3.245, 22.122], [-0.785, -12.434, 22.484]]}}, {"contact_face": "(10-11)", "contact_strains_percent": [6.3, -0.7], "area_angstrom2": 74.5, "formula": "Ga64O96Sb31", "electron_barrier_eV": 0.72, "hole_barrier_eV": 3.47, "interface_energy_J_per_m2": 1.35, "rough_electron_barriers_at_the_semiconductors_upper_and_lower_faces_from_the_field_in_its_middle_eV": [0.47, 0.97], "k_mesh": [4, 4, 1], "largest_force_eV_per_angstrom": 0.095, "relaxation_settled": true, "thickest_mixed_layer_angstrom": 0.0, "contact_atoms": 31, "contact_atoms_over_3.6_angstrom_from_the_semiconductors": 17, "structure_from_the_learned_potential": {"lattice_angstrom": [[4.557, 6.128, 0.0], [-7.596, 6.128, 0.0], [0.347, 0.197, 36.394]], "species": ["Sb", "Sb", "Sb", "Sb", "Sb", "Sb", "Sb", "O", "O", "O", "O", "Ga", "Ga", "Ga", "Ga", "O", "O", "O", "O", "Ga", "Ga", "Ga", "Ga", "O", "O", "O", "O", "O", "O", "O", "O", "Ga", "Ga", "Ga", "Ga", "O", "O", "O", "O", "Ga", "Ga", "Ga", "Ga", "O", "O", "O", "O", "O", "O", "O", "O", "Ga", "Ga", "Ga", "Ga", "O", "O", "O", "O", "Ga", "Ga", "Ga", "Ga", "O", "O", "O", "O", "O", "O", "O", "O", "Ga", "Ga", "Ga", "Ga", "O", "O", "O", "O", "Ga", "Ga", "Ga", "Ga", "O", "O", "O", "O", "O", "O", "O", "O", "Ga", "Ga", "Ga", "Ga", "O", "O", "O", "O", "Ga", "Ga", "Ga", "Ga", "O", "O", "O", "O", "O", "O", "O", "O", "Ga", "Ga", "Ga", "Ga", "O", "O", "O", "O", "Ga", "Ga", "Ga", "Ga", "O", "O", "O", "O", "O", "O", "O", "O", "Ga", "Ga", "Ga", "Ga", "O", "O", "O", "O", "Ga", "Ga", "Ga", "Ga", "O", "O", "O", "O", "O", "O", "O", "O", "Ga", "Ga", "Ga", "Ga", "O", "O", "O", "O", "Ga", "Ga", "Ga", "Ga", "O", "O", "O", "O", "Sb", "Sb", "Sb", "Sb", "Sb", "Sb", "Sb", "Sb", "Sb", "Sb", "Sb", "Sb", "Sb", "Sb", "Sb", "Sb", "Sb", "Sb", "Sb", "Sb", "Sb", "Sb", "Sb", "Sb"], "cartesian_positions_angstrom": [[-2.606, 2.627, -13.644], [1.654, 3.689, -12.896], [-6.094, 6.625, -12.713], [-2.861, 6.99, -12.673], [3.105, 6.291, -12.675], [-1.584, 9.701, -12.426], [-0.901, 4.803, -12.244], [-0.061, 6.226, -10.708], [-3.032, 6.297, -10.713], [-6.069, 6.349, -10.707], [3.044, 6.25, -10.678], [1.559, 3.382, -10.218], [-0.071, 9.463, -10.191], [-2.954, 9.496, -10.13], [-1.517, 3.386, -10.112], [1.506, 8.502, -10.041], [-4.503, 8.514, -9.921], [0.012, 2.37, -9.92], [-1.511, 8.441, -9.598], [1.456, 6.57, -9.559], [-4.534, 6.611, -9.487], [0.0, 0.495, -9.464], [-1.499, 6.558, -9.463], [-4.563, 4.699, -8.886], [1.53, 4.683, -8.869], [-3.023, 10.851, -8.841], [-1.542, 4.684, -8.777], [3.024, 6.764, -8.147], [-6.064, 6.765, -8.129], [0.034, 6.726, -8.093], [-3.059, 6.73, -8.096], [3.038, 4.855, -7.432], [-1.52, 10.977, -7.412], [-3.046, 4.844, -7.401], [0.004, 4.842, -7.397], [-3.047, 2.928, -7.159], [-4.549, 9.069, -7.139], [-0.004, 2.929, -7.134], [-1.521, 9.087, -7.026], [-0.005, 8.076, -6.791], [-1.527, 1.946, -6.8], [-3.037, 8.077, -6.788], [-6.07, 8.092, -6.794], [-3.046, 11.359, -6.274], [-4.561, 5.214, -6.272], [1.529, 5.196, -6.275], [-1.519, 5.212, -6.259], [0.006, 7.598, -5.03], [-1.521, 1.484, -5.038], [-3.044, 7.597, -5.028], [-6.076, 7.612, -5.037], [-3.038, 10.878, -4.484], [-4.557, 4.751, -4.484], [1.519, 4.751, -4.484], [-1.519, 4.751, -4.484], [0.0, 3.757, -4.196], [-4.557, 9.885, -4.196], [-3.038, 3.757, -4.196], [-1.519, 9.885, -4.196], [0.0, 1.848, -3.866], [-4.557, 7.976, -3.866], [1.519, 7.976, -3.866], [-1.519, 7.976, -3.866], [-3.038, 12.213, -3.178], [-4.557, 6.085, -3.178], [1.519, 6.085, -3.178], [-1.519, 6.085, -3.178], [0.0, 8.141, -2.462], [-1.519, 2.013, -2.462], [-3.038, 8.141, -2.462], [-6.076, 8.141, -2.462], [0.0, 6.251, -1.775], [3.038, 6.251, -1.775], [-3.038, 6.251, -1.775], [-6.076, 6.251, -1.775], [0.0, 4.341, -1.445], [3.038, 4.341, -1.445], [-3.038, 4.341, -1.445], [-1.519, 10.469, -1.445], [0.0, 9.476, -1.156], [-1.519, 3.348, -1.156], [-3.038, 9.476, -1.156], [1.519, 3.348, -1.156], [0.0, 0.476, -0.616], [-4.557, 6.604, -0.616], [1.519, 6.604, -0.616], [-1.519, 6.604, -0.616], [0.0, 9.008, 0.616], [-1.519, 2.88, 0.616], [-3.038, 9.008, 0.616], [1.519, 2.88, 0.616], [0.0, 0.008, 1.156], [-4.557, 6.136, 1.156], [1.519, 6.136, 1.156], [-1.519, 6.136, 1.156], [0.0, 5.143, 1.445], [3.038, 5.143, 1.445], [-3.038, 5.143, 1.445], [-6.076, 5.143, 1.445], [0.0, 3.233, 1.775], [-4.557, 9.361, 1.775], [-3.038, 3.233, 1.775], [-1.519, 9.361, 1.775], [0.0, 1.343, 2.462], [-4.557, 7.471, 2.462], [1.519, 7.471, 2.462], [-1.519, 7.471, 2.462], [0.0, 9.527, 3.178], [-1.519, 3.399, 3.178], [-3.038, 9.527, 3.178], [1.519, 3.399, 3.178], [0.0, 7.636, 3.866], [-1.519, 1.509, 3.866], [-3.038, 7.636, 3.866], [-6.076, 7.636, 3.866], [0.0, 5.727, 4.196], [3.038, 5.727, 4.196], [-3.038, 5.727, 4.196], [-6.076, 5.727, 4.196], [-4.557, 4.734, 4.484], [-1.519, 4.734, 4.484], [-3.038, 10.861, 4.484], [1.519, 4.734, 4.484], [0.001, 1.877, 5.036], [-4.557, 8.009, 5.034], [1.519, 8.009, 5.037], [-1.519, 8.008, 5.038], [-4.557, 4.277, 6.278], [-1.52, 4.274, 6.273], [-3.037, 10.405, 6.276], [1.519, 4.277, 6.273], [-1.518, 7.529, 6.794], [-4.554, 7.53, 6.787], [1.521, 7.531, 6.793], [0.002, 1.396, 6.791], [-3.037, 6.541, 7.116], [3.039, 6.542, 7.118], [0.001, 6.545, 7.122], [-6.072, 6.543, 7.126], [3.038, 4.635, 7.41], [-0.002, 4.637, 7.407], [-3.035, 4.634, 7.412], [-1.52, 10.764, 7.414], [-4.56, 8.867, 8.105], [-1.516, 8.867, 8.119], [-0.0, 2.738, 8.104], [-3.04, 2.736, 8.121], [-1.526, 4.783, 8.851], [1.518, 4.787, 8.847], [-3.032, 10.912, 8.861], [-4.556, 4.778, 8.867], [1.51, 2.887, 9.469], [-3.034, 9.024, 9.482], [0.003, 9.008, 9.488], [-1.508, 2.892, 9.488], [-3.043, 7.129, 9.832], [3.039, 7.122, 9.845], [-6.085, 7.119, 9.857], [-0.003, 7.114, 9.856], [-1.53, 6.099, 10.182], [-4.561, 6.131, 10.141], [1.518, 6.119, 10.149], [-3.046, 12.225, 10.2], [-4.567, 9.34, 10.67], [-1.505, 9.334, 10.712], [0.012, 3.229, 10.681], [-3.032, 3.203, 10.708], [-4.555, 9.008, 12.679], [-1.45, 8.806, 12.686], [0.06, 2.718, 12.68], [-3.045, 2.769, 12.695], [-1.572, 5.914, 12.798], [-4.461, 6.102, 12.853], [-3.036, 12.074, 12.839], [1.652, 6.006, 12.856], [-4.109, 5.164, 15.778], [0.549, 6.292, 15.792], [0.122, 1.907, 15.866], [-3.567, 9.676, 15.862], [1.568, 4.004, 17.319], [-1.985, 11.734, 17.242], [-2.613, 7.252, 17.192], [2.123, 8.277, 17.204], [-0.636, 9.215, 19.327], [-1.193, 4.824, 19.243], [2.863, 6.449, 19.361], [-4.549, 7.545, 19.378], [-0.249, 2.485, 20.742], [-3.056, 9.495, 20.863], [-3.642, 5.116, 20.768], [0.358, 6.879, 20.784]]}, "structure_relaxed_in_r2scan": {"lattice_angstrom": [[4.557, 6.128, 0.0], [-7.596, 6.128, 0.0], [0.43, 0.154, 36.583]], "species": ["Sb", "Sb", "Sb", "Sb", "Sb", "Sb", "Sb", "O", "O", "O", "O", "Ga", "Ga", "Ga", "Ga", "O", "O", "O", "O", "Ga", "Ga", "Ga", "Ga", "O", "O", "O", "O", "O", "O", "O", "O", "Ga", "Ga", "Ga", "Ga", "O", "O", "O", "O", "Ga", "Ga", "Ga", "Ga", "O", "O", "O", "O", "O", "O", "O", "O", "Ga", "Ga", "Ga", "Ga", "O", "O", "O", "O", "Ga", "Ga", "Ga", "Ga", "O", "O", "O", "O", "O", "O", "O", "O", "Ga", "Ga", "Ga", "Ga", "O", "O", "O", "O", "Ga", "Ga", "Ga", "Ga", "O", "O", "O", "O", "O", "O", "O", "O", "Ga", "Ga", "Ga", "Ga", "O", "O", "O", "O", "Ga", "Ga", "Ga", "Ga", "O", "O", "O", "O", "O", "O", "O", "O", "Ga", "Ga", "Ga", "Ga", "O", "O", "O", "O", "Ga", "Ga", "Ga", "Ga", "O", "O", "O", "O", "O", "O", "O", "O", "Ga", "Ga", "Ga", "Ga", "O", "O", "O", "O", "Ga", "Ga", "Ga", "Ga", "O", "O", "O", "O", "O", "O", "O", "O", "Ga", "Ga", "Ga", "Ga", "O", "O", "O", "O", "Ga", "Ga", "Ga", "Ga", "O", "O", "O", "O", "Sb", "Sb", "Sb", "Sb", "Sb", "Sb", "Sb", "Sb", "Sb", "Sb", "Sb", "Sb", "Sb", "Sb", "Sb", "Sb", "Sb", "Sb", "Sb", "Sb", "Sb", "Sb", "Sb", "Sb"], "cartesian_positions_angstrom": [[-2.611, 2.7, -13.718], [1.662, 3.608, -12.819], [-6.178, 6.84, -12.66], [-2.714, 6.934, -12.644], [3.114, 6.399, -12.712], [-1.626, 9.657, -12.434], [-0.928, 4.656, -12.332], [-0.033, 6.221, -10.67], [-3.027, 6.332, -10.709], [-6.091, 6.381, -10.7], [3.052, 6.301, -10.71], [1.555, 3.376, -10.174], [-0.086, 9.451, -10.215], [-2.96, 9.474, -10.128], [-1.516, 3.406, -10.12], [1.504, 8.521, -9.995], [-4.509, 8.506, -9.855], [0.005, 2.392, -9.82], [-1.514, 8.438, -9.561], [1.46, 6.586, -9.571], [-4.536, 6.605, -9.483], [-0.007, 0.506, -9.46], [-1.471, 6.556, -9.47], [-4.568, 4.701, -8.887], [1.548, 4.692, -8.836], [-3.031, 10.852, -8.841], [-1.54, 4.692, -8.758], [3.027, 6.772, -8.141], [-6.068, 6.764, -8.109], [0.038, 6.734, -8.062], [-3.066, 6.729, -8.084], [3.037, 4.864, -7.436], [-1.521, 10.985, -7.424], [-3.042, 4.856, -7.408], [0.008, 4.862, -7.395], [-3.044, 2.945, -7.123], [-4.549, 9.081, -7.098], [0.001, 2.951, -7.081], [-1.524, 9.1, -7.003], [-0.006, 8.091, -6.791], [-1.525, 1.96, -6.805], [-3.036, 8.081, -6.794], [-6.07, 8.098, -6.792], [-3.045, 11.357, -6.266], [-4.563, 5.206, -6.265], [1.534, 5.206, -6.258], [-1.52, 5.219, -6.245], [0.004, 7.618, -5.018], [-1.521, 1.498, -5.03], [-3.043, 7.612, -5.019], [-6.075, 7.62, -5.024], [-3.038, 10.878, -4.484], [-4.557, 4.751, -4.484], [1.519, 4.751, -4.484], [-1.519, 4.751, -4.484], [0.0, 3.757, -4.196], [-4.557, 9.885, -4.196], [-3.038, 3.757, -4.196], [-1.519, 9.885, -4.196], [0.0, 1.848, -3.866], [-4.557, 7.976, -3.866], [1.519, 7.976, -3.866], [-1.519, 7.976, -3.866], [-3.038, 12.213, -3.178], [-4.557, 6.085, -3.178], [1.519, 6.085, -3.178], [-1.519, 6.085, -3.178], [0.0, 8.141, -2.462], [-1.519, 2.013, -2.462], [-3.038, 8.141, -2.462], [-6.076, 8.141, -2.462], [0.0, 6.251, -1.775], [3.038, 6.251, -1.775], [-3.038, 6.251, -1.775], [-6.076, 6.251, -1.775], [0.0, 4.341, -1.445], [3.038, 4.341, -1.445], [-3.038, 4.341, -1.445], [-1.519, 10.469, -1.445], [0.0, 9.476, -1.156], [-1.519, 3.348, -1.156], [-3.038, 9.476, -1.156], [1.519, 3.348, -1.156], [0.0, 0.476, -0.616], [-4.557, 6.604, -0.616], [1.519, 6.604, -0.616], [-1.519, 6.604, -0.616], [0.0, 9.008, 0.616], [-1.519, 2.88, 0.616], [-3.038, 9.008, 0.616], [1.519, 2.88, 0.616], [0.0, 0.008, 1.156], [-4.557, 6.136, 1.156], [1.519, 6.136, 1.156], [-1.519, 6.136, 1.156], [0.0, 5.143, 1.445], [3.038, 5.143, 1.445], [-3.038, 5.143, 1.445], [-6.076, 5.143, 1.445], [0.0, 3.233, 1.775], [-4.557, 9.361, 1.775], [-3.038, 3.233, 1.775], [-1.519, 9.361, 1.775], [0.0, 1.343, 2.462], [-4.557, 7.471, 2.462], [1.519, 7.471, 2.462], [-1.519, 7.471, 2.462], [0.0, 9.527, 3.178], [-1.519, 3.399, 3.178], [-3.038, 9.527, 3.178], [1.519, 3.399, 3.178], [0.0, 7.636, 3.866], [-1.519, 1.509, 3.866], [-3.038, 7.636, 3.866], [-6.076, 7.636, 3.866], [0.0, 5.727, 4.196], [3.038, 5.727, 4.196], [-3.038, 5.727, 4.196], [-6.076, 5.727, 4.196], [-4.557, 4.734, 4.484], [-1.519, 4.734, 4.484], [-3.038, 10.861, 4.484], [1.519, 4.734, 4.484], [0.002, 1.863, 5.026], [-4.557, 7.991, 5.027], [1.519, 8.0, 5.026], [-1.52, 7.997, 5.028], [-4.555, 4.287, 6.274], [-1.518, 4.273, 6.262], [-3.038, 10.405, 6.264], [1.522, 4.268, 6.258], [-1.517, 7.523, 6.796], [-4.556, 7.52, 6.793], [1.519, 7.522, 6.792], [0.002, 1.387, 6.791], [-3.036, 6.533, 7.096], [3.037, 6.53, 7.077], [0.001, 6.529, 7.069], [-6.073, 6.531, 7.096], [3.037, 4.629, 7.416], [0.005, 4.627, 7.412], [-3.029, 4.63, 7.421], [-1.524, 10.758, 7.422], [-4.554, 8.862, 8.097], [-1.519, 8.867, 8.102], [0.006, 2.731, 8.089], [-3.038, 2.737, 8.102], [-1.521, 4.777, 8.835], [1.518, 4.777, 8.821], [-3.026, 10.91, 8.841], [-4.549, 4.768, 8.879], [1.521, 2.886, 9.482], [-3.042, 9.015, 9.474], [0.006, 9.001, 9.485], [-1.507, 2.872, 9.463], [-3.039, 7.117, 9.805], [3.046, 7.108, 9.776], [-6.062, 7.113, 9.813], [-0.003, 7.116, 9.749], [-1.511, 6.112, 10.17], [-4.545, 6.125, 10.174], [1.517, 6.117, 10.154], [-3.035, 12.236, 10.191], [-4.555, 9.33, 10.672], [-1.513, 9.292, 10.699], [-0.006, 3.184, 10.664], [-3.018, 3.157, 10.706], [-4.442, 9.21, 12.728], [-1.583, 8.86, 12.683], [-0.028, 2.71, 12.674], [-2.926, 2.774, 12.69], [-1.516, 5.971, 12.784], [-4.704, 6.302, 12.9], [-2.998, 12.09, 12.82], [1.392, 5.988, 12.799], [-4.109, 5.143, 15.611], [0.563, 6.224, 15.919], [0.053, 1.905, 15.907], [-3.565, 9.618, 15.866], [1.56, 3.945, 17.376], [-1.949, 11.672, 17.17], [-2.579, 7.153, 17.123], [2.061, 8.252, 17.265], [-0.678, 9.212, 19.413], [-1.196, 4.757, 19.358], [2.811, 6.475, 19.429], [-4.446, 7.494, 19.347], [-0.244, 2.407, 20.838], [-3.07, 9.418, 20.962], [-3.664, 5.102, 20.848], [0.294, 6.836, 20.843]]}}, {"contact_face": "(10-11)", "contact_strains_percent": [6.3, -0.7], "area_angstrom2": 74.5, "formula": "Ga64O96Sb31", "electron_barrier_eV": 0.82, "hole_barrier_eV": 3.37, "interface_energy_J_per_m2": 1.35, "rough_electron_barriers_at_the_semiconductors_upper_and_lower_faces_from_the_field_in_its_middle_eV": [1.11, 0.53], "k_mesh": [4, 4, 1], "largest_force_eV_per_angstrom": 0.084, "relaxation_settled": true, "thickest_mixed_layer_angstrom": 0.0, "contact_atoms": 31, "contact_atoms_over_3.6_angstrom_from_the_semiconductors": 16, "structure_from_the_learned_potential": {"lattice_angstrom": [[4.557, 6.128, 0.0], [-7.596, 6.128, 0.0], [-2.042, 4.456, 36.355]], "species": ["Sb", "Sb", "Sb", "Sb", "Sb", "Sb", "Sb", "O", "O", "O", "O", "Ga", "Ga", "Ga", "Ga", "O", "O", "O", "O", "Ga", "Ga", "Ga", "Ga", "O", "O", "O", "O", "O", "O", "O", "O", "Ga", "Ga", "Ga", "Ga", "O", "O", "O", "O", "Ga", "Ga", "Ga", "Ga", "O", "O", "O", "O", "O", "O", "O", "O", "Ga", "Ga", "Ga", "Ga", "O", "O", "O", "O", "Ga", "Ga", "Ga", "Ga", "O", "O", "O", "O", "O", "O", "O", "O", "Ga", "Ga", "Ga", "Ga", "O", "O", "O", "O", "Ga", "Ga", "Ga", "Ga", "O", "O", "O", "O", "O", "O", "O", "O", "Ga", "Ga", "Ga", "Ga", "O", "O", "O", "O", "Ga", "Ga", "Ga", "Ga", "O", "O", "O", "O", "O", "O", "O", "O", "Ga", "Ga", "Ga", "Ga", "O", "O", "O", "O", "Ga", "Ga", "Ga", "Ga", "O", "O", "O", "O", "O", "O", "O", "O", "Ga", "Ga", "Ga", "Ga", "O", "O", "O", "O", "Ga", "Ga", "Ga", "Ga", "O", "O", "O", "O", "O", "O", "O", "O", "Ga", "Ga", "Ga", "Ga", "O", "O", "O", "O", "Ga", "Ga", "Ga", "Ga", "O", "O", "O", "O", "Sb", "Sb", "Sb", "Sb", "Sb", "Sb", "Sb", "Sb", "Sb", "Sb", "Sb", "Sb", "Sb", "Sb", "Sb", "Sb", "Sb", "Sb", "Sb", "Sb", "Sb", "Sb", "Sb", "Sb"], "cartesian_positions_angstrom": [[-4.802, 7.798, -13.589], [0.072, 9.413, -12.971], [-1.489, 3.737, -12.836], [3.003, 6.541, -12.706], [1.5, 4.045, -12.696], [-2.124, 11.164, -12.25], [-1.584, 6.58, -12.209], [-0.175, 6.307, -10.739], [-6.124, 6.266, -10.696], [3.012, 6.331, -10.684], [-2.905, 6.253, -10.704], [0.027, 9.448, -10.233], [-3.005, 9.558, -10.202], [-1.5, 3.38, -10.18], [1.552, 3.366, -10.177], [-4.498, 8.483, -9.971], [0.028, 2.377, -9.848], [-1.531, 8.496, -9.87], [1.541, 8.475, -9.836], [-4.532, 6.571, -9.595], [1.474, 6.594, -9.511], [0.005, 0.499, -9.442], [-1.53, 6.609, -9.316], [-4.531, 4.697, -8.93], [1.504, 4.72, -8.874], [-3.062, 10.837, -8.824], [-1.513, 4.669, -8.804], [-6.045, 6.752, -8.132], [3.035, 6.75, -8.116], [0.009, 6.752, -8.1], [-3.062, 6.747, -8.101], [-1.522, 10.981, -7.436], [3.04, 4.861, -7.412], [-3.043, 4.827, -7.42], [-0.001, 4.816, -7.402], [-4.568, 9.072, -7.156], [-1.52, 9.064, -7.14], [0.006, 2.92, -7.11], [-3.039, 2.932, -7.106], [-6.067, 8.066, -6.795], [-1.52, 1.945, -6.789], [-3.051, 8.101, -6.792], [-0.001, 8.094, -6.776], [-3.032, 11.343, -6.27], [-4.562, 5.188, -6.288], [1.516, 5.205, -6.276], [-1.522, 5.212, -6.27], [-0.003, 7.601, -5.03], [-1.521, 1.472, -5.031], [-3.041, 7.612, -5.039], [-6.07, 7.6, -5.035], [-3.038, 10.878, -4.484], [-4.557, 4.751, -4.484], [1.519, 4.751, -4.484], [-1.519, 4.751, -4.484], [0.0, 3.757, -4.196], [-4.557, 9.885, -4.196], [-3.038, 3.757, -4.196], [-1.519, 9.885, -4.196], [0.0, 1.848, -3.866], [-4.557, 7.976, -3.866], [1.519, 7.976, -3.866], [-1.519, 7.976, -3.866], [-3.038, 12.213, -3.178], [-4.557, 6.085, -3.178], [1.519, 6.085, -3.178], [-1.519, 6.085, -3.178], [0.0, 8.141, -2.462], [-1.519, 2.013, -2.462], [-3.038, 8.141, -2.462], [-6.076, 8.141, -2.462], [0.0, 6.251, -1.775], [3.038, 6.251, -1.775], [-3.038, 6.251, -1.775], [-6.076, 6.251, -1.775], [0.0, 4.341, -1.445], [3.038, 4.341, -1.445], [-3.038, 4.341, -1.445], [-1.519, 10.469, -1.445], [0.0, 9.476, -1.156], [-1.519, 3.348, -1.156], [-3.038, 9.476, -1.156], [1.519, 3.348, -1.156], [0.0, 0.476, -0.616], [-4.557, 6.604, -0.616], [1.519, 6.604, -0.616], [-1.519, 6.604, -0.616], [0.0, 9.008, 0.616], [-1.519, 2.88, 0.616], [-3.038, 9.008, 0.616], [1.519, 2.88, 0.616], [0.0, 0.008, 1.156], [-4.557, 6.136, 1.156], [1.519, 6.136, 1.156], [-1.519, 6.136, 1.156], [0.0, 5.143, 1.445], [3.038, 5.143, 1.445], [-3.038, 5.143, 1.445], [-6.076, 5.143, 1.445], [0.0, 3.233, 1.775], [-4.557, 9.361, 1.775], [-3.038, 3.233, 1.775], [-1.519, 9.361, 1.775], [0.0, 1.343, 2.462], [-4.557, 7.471, 2.462], [1.519, 7.471, 2.462], [-1.519, 7.471, 2.462], [0.0, 9.527, 3.178], [-1.519, 3.399, 3.178], [-3.038, 9.527, 3.178], [1.519, 3.399, 3.178], [0.0, 7.636, 3.866], [-1.519, 1.509, 3.866], [-3.038, 7.636, 3.866], [-6.076, 7.636, 3.866], [0.0, 5.727, 4.196], [3.038, 5.727, 4.196], [-3.038, 5.727, 4.196], [-6.076, 5.727, 4.196], [-4.557, 4.734, 4.484], [-1.519, 4.734, 4.484], [-3.038, 10.861, 4.484], [1.519, 4.734, 4.484], [0.001, 1.877, 5.034], [-4.556, 8.008, 5.032], [1.519, 8.007, 5.031], [-1.518, 8.013, 5.032], [-4.563, 4.272, 6.27], [-1.517, 4.262, 6.263], [-3.036, 10.403, 6.273], [1.52, 4.276, 6.272], [-4.554, 7.528, 6.791], [0.002, 1.402, 6.795], [1.52, 7.525, 6.79], [-1.517, 7.537, 6.793], [-3.033, 6.534, 7.088], [3.04, 6.536, 7.097], [-0.002, 6.538, 7.102], [-6.074, 6.541, 7.11], [-3.038, 4.627, 7.398], [0.0, 4.63, 7.409], [3.038, 4.634, 7.414], [-1.519, 10.764, 7.42], [0.001, 2.737, 8.114], [-3.04, 2.74, 8.097], [-4.56, 8.872, 8.099], [-1.514, 8.87, 8.117], [-1.517, 4.768, 8.826], [1.516, 4.782, 8.862], [-4.561, 4.78, 8.856], [-3.034, 10.908, 8.863], [1.528, 2.886, 9.484], [-3.042, 9.024, 9.493], [-1.533, 2.883, 9.492], [0.009, 9.019, 9.493], [-3.037, 7.127, 9.774], [3.036, 7.117, 9.799], [0.006, 7.119, 9.813], [-6.078, 7.117, 9.833], [-4.55, 6.124, 10.156], [-1.522, 6.121, 10.106], [1.524, 6.116, 10.18], [-3.045, 12.246, 10.171], [0.004, 3.188, 10.706], [-4.553, 9.328, 10.698], [-1.516, 9.306, 10.734], [-3.044, 3.207, 10.697], [-4.592, 8.833, 12.722], [-1.503, 8.732, 12.687], [0.03, 2.655, 12.667], [-3.086, 2.693, 12.732], [-1.571, 5.822, 12.702], [-4.461, 5.941, 12.792], [1.584, 5.943, 12.822], [-3.11, 12.021, 12.806], [2.377, 8.545, 15.805], [-1.7, 6.923, 15.967], [-1.126, 11.187, 15.905], [2.476, 3.442, 15.872], [-2.716, 9.25, 17.421], [1.018, 1.365, 17.265], [0.842, 6.592, 17.312], [-3.159, 4.704, 17.287], [-0.38, 3.936, 19.236], [0.057, 8.464, 19.454], [-4.632, 7.294, 19.468], [3.633, 5.655, 19.448], [-1.516, 11.415, 20.932], [1.988, 3.6, 20.793], [2.529, 7.965, 20.925], [-1.318, 6.176, 20.777]]}, "structure_relaxed_in_r2scan": {"lattice_angstrom": [[4.557, 6.128, 0.0], [-7.596, 6.128, 0.0], [-2.246, 4.373, 36.482]], "species": ["Sb", "Sb", "Sb", "Sb", "Sb", "Sb", "Sb", "O", "O", "O", "O", "Ga", "Ga", "Ga", "Ga", "O", "O", "O", "O", "Ga", "Ga", "Ga", "Ga", "O", "O", "O", "O", "O", "O", "O", "O", "Ga", "Ga", "Ga", "Ga", "O", "O", "O", "O", "Ga", "Ga", "Ga", "Ga", "O", "O", "O", "O", "O", "O", "O", "O", "Ga", "Ga", "Ga", "Ga", "O", "O", "O", "O", "Ga", "Ga", "Ga", "Ga", "O", "O", "O", "O", "O", "O", "O", "O", "Ga", "Ga", "Ga", "Ga", "O", "O", "O", "O", "Ga", "Ga", "Ga", "Ga", "O", "O", "O", "O", "O", "O", "O", "O", "Ga", "Ga", "Ga", "Ga", "O", "O", "O", "O", "Ga", "Ga", "Ga", "Ga", "O", "O", "O", "O", "O", "O", "O", "O", "Ga", "Ga", "Ga", "Ga", "O", "O", "O", "O", "Ga", "Ga", "Ga", "Ga", "O", "O", "O", "O", "O", "O", "O", "O", "Ga", "Ga", "Ga", "Ga", "O", "O", "O", "O", "Ga", "Ga", "Ga", "Ga", "O", "O", "O", "O", "O", "O", "O", "O", "Ga", "Ga", "Ga", "Ga", "O", "O", "O", "O", "Ga", "Ga", "Ga", "Ga", "O", "O", "O", "O", "Sb", "Sb", "Sb", "Sb", "Sb", "Sb", "Sb", "Sb", "Sb", "Sb", "Sb", "Sb", "Sb", "Sb", "Sb", "Sb", "Sb", "Sb", "Sb", "Sb", "Sb", "Sb", "Sb", "Sb"], "cartesian_positions_angstrom": [[-4.848, 7.604, -13.615], [0.181, 9.513, -13.052], [-1.454, 3.852, -12.857], [2.947, 6.383, -12.688], [1.572, 3.906, -12.702], [-2.053, 11.27, -12.263], [-1.608, 6.637, -12.171], [-0.186, 6.346, -10.713], [-6.127, 6.301, -10.653], [3.0, 6.324, -10.667], [-2.911, 6.248, -10.663], [0.013, 9.441, -10.268], [-3.004, 9.603, -10.25], [-1.504, 3.397, -10.21], [1.561, 3.361, -10.168], [-4.481, 8.496, -9.914], [0.018, 2.39, -9.826], [-1.543, 8.513, -9.843], [1.538, 8.492, -9.831], [-4.527, 6.591, -9.572], [1.462, 6.61, -9.521], [-0.01, 0.516, -9.429], [-1.535, 6.626, -9.294], [-4.537, 4.697, -8.918], [1.494, 4.727, -8.858], [-3.059, 10.851, -8.8], [-1.513, 4.671, -8.79], [-6.049, 6.764, -8.111], [3.026, 6.764, -8.103], [0.006, 6.76, -8.08], [-3.059, 6.751, -8.072], [-1.523, 10.99, -7.451], [3.041, 4.874, -7.42], [-3.046, 4.831, -7.43], [-0.0, 4.825, -7.41], [-4.571, 9.09, -7.116], [-1.522, 9.078, -7.113], [0.007, 2.932, -7.079], [-3.041, 2.942, -7.083], [-6.068, 8.078, -6.789], [-1.521, 1.96, -6.791], [-3.053, 8.118, -6.79], [-0.004, 8.107, -6.775], [-3.033, 11.345, -6.258], [-4.564, 5.18, -6.281], [1.517, 5.206, -6.267], [-1.522, 5.206, -6.261], [-0.003, 7.616, -5.02], [-1.521, 1.489, -5.024], [-3.041, 7.627, -5.03], [-6.071, 7.614, -5.022], [-3.038, 10.878, -4.484], [-4.557, 4.751, -4.484], [1.519, 4.751, -4.484], [-1.519, 4.751, -4.484], [0.0, 3.757, -4.196], [-4.557, 9.885, -4.196], [-3.038, 3.757, -4.196], [-1.519, 9.885, -4.196], [0.0, 1.848, -3.866], [-4.557, 7.976, -3.866], [1.519, 7.976, -3.866], [-1.519, 7.976, -3.866], [-3.038, 12.213, -3.178], [-4.557, 6.085, -3.178], [1.519, 6.085, -3.178], [-1.519, 6.085, -3.178], [0.0, 8.141, -2.462], [-1.519, 2.013, -2.462], [-3.038, 8.141, -2.462], [-6.076, 8.141, -2.462], [0.0, 6.251, -1.775], [3.038, 6.251, -1.775], [-3.038, 6.251, -1.775], [-6.076, 6.251, -1.775], [0.0, 4.341, -1.445], [3.038, 4.341, -1.445], [-3.038, 4.341, -1.445], [-1.519, 10.469, -1.445], [0.0, 9.476, -1.156], [-1.519, 3.348, -1.156], [-3.038, 9.476, -1.156], [1.519, 3.348, -1.156], [0.0, 0.476, -0.616], [-4.557, 6.604, -0.616], [1.519, 6.604, -0.616], [-1.519, 6.604, -0.616], [0.0, 9.008, 0.616], [-1.519, 2.88, 0.616], [-3.038, 9.008, 0.616], [1.519, 2.88, 0.616], [0.0, 0.008, 1.156], [-4.557, 6.136, 1.156], [1.519, 6.136, 1.156], [-1.519, 6.136, 1.156], [0.0, 5.143, 1.445], [3.038, 5.143, 1.445], [-3.038, 5.143, 1.445], [-6.076, 5.143, 1.445], [0.0, 3.233, 1.775], [-4.557, 9.361, 1.775], [-3.038, 3.233, 1.775], [-1.519, 9.361, 1.775], [0.0, 1.343, 2.462], [-4.557, 7.471, 2.462], [1.519, 7.471, 2.462], [-1.519, 7.471, 2.462], [0.0, 9.527, 3.178], [-1.519, 3.399, 3.178], [-3.038, 9.527, 3.178], [1.519, 3.399, 3.178], [0.0, 7.636, 3.866], [-1.519, 1.509, 3.866], [-3.038, 7.636, 3.866], [-6.076, 7.636, 3.866], [0.0, 5.727, 4.196], [3.038, 5.727, 4.196], [-3.038, 5.727, 4.196], [-6.076, 5.727, 4.196], [-4.557, 4.734, 4.484], [-1.519, 4.734, 4.484], [-3.038, 10.861, 4.484], [1.519, 4.734, 4.484], [0.001, 1.862, 5.022], [-4.557, 7.992, 5.019], [1.519, 7.988, 5.019], [-1.519, 7.992, 5.023], [-4.559, 4.264, 6.258], [-1.516, 4.256, 6.252], [-3.034, 10.393, 6.26], [1.52, 4.268, 6.26], [-4.554, 7.509, 6.786], [0.002, 1.381, 6.792], [1.52, 7.502, 6.786], [-1.518, 7.513, 6.794], [-3.036, 6.512, 7.056], [3.042, 6.513, 7.062], [-0.002, 6.516, 7.068], [-6.073, 6.518, 7.068], [-3.036, 4.609, 7.409], [0.001, 4.614, 7.418], [3.041, 4.615, 7.419], [-1.516, 10.746, 7.423], [0.005, 2.721, 8.095], [-3.041, 2.72, 8.075], [-4.555, 8.855, 8.079], [-1.512, 8.853, 8.101], [-1.513, 4.75, 8.818], [1.516, 4.764, 8.849], [-4.558, 4.763, 8.843], [-3.026, 10.887, 8.843], [1.534, 2.865, 9.471], [-3.033, 8.994, 9.482], [-1.525, 2.853, 9.465], [0.008, 8.988, 9.48], [-3.026, 7.098, 9.731], [3.042, 7.086, 9.749], [-0.003, 7.09, 9.774], [-6.08, 7.097, 9.768], [-4.548, 6.123, 10.158], [-1.522, 6.088, 10.144], [1.522, 6.11, 10.186], [-3.037, 12.23, 10.172], [0.005, 3.128, 10.696], [-4.546, 9.284, 10.667], [-1.51, 9.259, 10.723], [-3.032, 3.151, 10.658], [-4.552, 8.903, 12.72], [-1.493, 8.727, 12.69], [0.016, 2.654, 12.66], [-3.034, 2.739, 12.71], [-1.593, 5.809, 12.747], [-4.518, 6.033, 12.786], [1.553, 5.994, 12.823], [-3.106, 12.017, 12.799], [2.336, 8.71, 15.759], [-1.799, 7.116, 15.978], [-1.138, 11.17, 15.963], [2.566, 3.386, 15.893], [-2.725, 9.335, 17.594], [1.116, 1.37, 17.347], [0.835, 6.76, 17.21], [-3.134, 4.82, 17.299], [-0.464, 3.878, 19.222], [0.102, 8.384, 19.478], [-4.677, 7.372, 19.622], [3.638, 5.708, 19.533], [-1.641, 11.608, 21.222], [1.924, 3.712, 20.817], [2.594, 8.063, 20.907], [-1.327, 6.166, 20.737]]}}], "notes_on_the_results": {"notes": ["the valence edge is the highest level on the k-mesh, without spin–orbit coupling, so the gap and the hole barrier may be a little over this method's converged values"]}, "run_times": ["structure search with the learned potential PET-MAD, 5 runs (151 to 200 atoms): 941 to 1,404 s each on 16 vCPUs (AMD EPYC).", "r²SCAN relaxation, 4 runs (191 to 200 atoms): 552 to 1,012 s each on 16 vCPUs (AMD EPYC, Intel Xeon).", "r²SCAN single point (200 atoms): 657 s on 16 vCPUs (AMD EPYC).", "r²SCAN single point, 3 runs (191 to 200 atoms): 211 to 373 s each on 16 vCPUs (AMD EPYC, Intel Xeon)."]}